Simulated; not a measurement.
{"formula": "V12Zn3Al", "space_group": "Pmmm", "property": "a calculation that gave no result", "of": {"calculation": "magnetocrystalline anisotropy", "settings": {"functional": "r2SCAN", "self-consistent": false}}, "method": {"name": "magnetocrystalline anisotropy, for the crystal as relaxed in r²SCAN", "program": "dft"}, "notes": ["The remaining notes are on the crystal's structure and ground state.", "r²SCAN can give a metal moments that are too large, or that the real one lacks, and can choose the wrong order."], "caution": "The crystal's structure or ground state is in some doubt; see the notes after the results.", "structure": {"cell": {"a": 4.789, "b": 4.8, "c": 9.61}, "sites": [["V", "2m", 0, 0.2514, 0], ["V", "2n", 0, 0.2507, 0.5], ["V", "2s", 0.5, 0, 0.123], ["V", "2s", 0.5, 0, 0.3719], ["V", "4x", 0.25, 0.5, 0.2493], ["Zn", "1f", 0.5, 0.5, 0], ["Zn", "2q", 0, 0, 0.2497], ["Al", "1h", 0.5, 0.5, 0.5]], "relaxed_in": "r²SCAN", "starting_structure": "a calculated one from the Alexandria database"}, "ground_state": {"method": "r²SCAN", "program": "dft", "energy_above_hull_meV_per_atom": 42, "magnetic_order": "antiferromagnetic"}, "notes_on_the_results": {"notes": ["The anisotropy is not settled, since the spins' response to spin–orbit coupling comes out unstable. An unstable response may be the method's fault, or the calculated collinear order may be no minimum.", "The remaining notes are on the crystal's structure and ground state.", "In its magnetic order, a distortion strains the crystal by up to 0.3% and shifts atoms by up to 0.08 Å, which is averaged out in the structure that is given."]}, "run_times": {"this_calculation": ["r²SCAN single point with force-theorem magnetic anisotropy, stopped by an error, 3 runs (16 atoms, 160 k-points, spin-polarised): 3.9 to 9.3 min each on 16 vCPUs, summing to 17 min."]}}